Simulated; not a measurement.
{"formula": "Sc3CoPd2", "space_group": "P4/mmm", "property": "Bader charges", "method": {"name": "r²SCAN, with Bader's analysis of the density", "program": "our DFT code", "known_error": "In our tests on over 100 crystals, our DFT code's and VASP's mean charges of an element differed by 0.01 e in the median, and by about 0.3 e at most, in perchlorates, where our DFT code's match a calculation with all the electrons."}, "notes": ["Sites are numbered by element in the order of the structure's list, and are given only where an element's atoms differ by 0.05 e or more.", "A Bader charge is not an oxidation state: in a salt it's usually smaller, and in an alloy it also counts how the atoms share the space.", "Our own script averages the atoms' charges, and gives any maximum of the density on a bond between two like atoms of a non-metal or metalloid to those atoms.", "Electrons between the atoms, as in an electride, count as an atom's unless the density has a maximum there.", "The remaining notes are on the crystal's structure and ground state.", "r²SCAN puts the magnetic metals Cr, Fe and Co too low in energy beside many of their compounds, so one that has been made can seem unstable, most of all where that element is among its competing phases.", "r²SCAN can give a metal moments that are too large, or that the real one lacks, and can choose the wrong order."], "caution": "The crystal's structure or ground state is in some doubt; see the notes after the results.", "structure": {"cell": {"a": 3.233, "c": 9.834}, "sites": [["Sc", "1a", 0, 0, 0], ["Sc", "2g", 0, 0, 0.3446], ["Co", "1d", 0.5, 0.5, 0.5], ["Pd", "2h", 0.5, 0.5, 0.1675]], "relaxed_in": "r²SCAN", "starting_structure": "a calculated one from the Alexandria database"}, "values": {"mean_charges_e": {"Sc": 1.53, "Co": -1.5, "Pd": -1.55}, "charges_of_unlike_sites_e": {"Sc1": 1.59, "Sc2": 1.5}, "mean_basin_volumes_Å3": {"Sc": 10.9, "Co": 21.4, "Pd": 24.4}}, "ground_state": {"method": "r²SCAN", "program": "our DFT code", "energy_above_hull_meV_per_atom": 6, "magnetic_order": "antiferromagnetic"}, "notes_on_the_results": {"notes": ["The remaining notes are on the crystal's structure and ground state.", "Against the structure on which the magnetic orders were first compared, the lowest one's relaxation strains the crystal by up to 2.3%."]}, "run_times": {"this_property": ["Our DFT code, r²SCAN single point with Bader charges (12 atoms, 484 k-points, spin-polarised): 44 s on 16 vCPUs (AMD EPYC)."]}}